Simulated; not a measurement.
{"formula": "Au7Al2Sn2", "space_group": "P-1", "property": "electric field gradients and quadrupole couplings", "method": {"name": "r²SCAN", "program": "dft", "known_error": "These runs use's own PAW data, which differ from the ground state's."}, "notes": ["The gradients are for atoms at rest. Vzz is the tensor's principal value of largest size. A coupling is the size of eQVzz/h, for the isotope's tabulated quadrupole moment Q (Stone, IAEA, INDC(NDS)-0833, 2021). A site's number counts its element's sites in the structure's order.", "Spin–orbit coupling is left out, which can move the gradients at and beside Au and Sn. In our tests it moved some heavy elements' by next to nothing, and Bi's in Bi₂Se₃ by over half."], "caution": "Some of these results are doubtful; see the notes after them.", "structure": {"cell": {"a": 5.468, "b": 6.193, "c": 7.172, "alpha": 112.1, "beta": 93.76, "gamma": 104.26}, "sites": [["Au", "1a", 0, 0, 0], ["Au", "2i", 0.091, 0.284, 0.4236], ["Au", "2i", 0.2439, 0.4765, 0.0283], ["Au", "2i", 0.3816, 0.0936, 0.6792], ["Al", "2i", 0.1177, 0.8317, 0.293], ["Sn", "2i", 0.4367, 0.6784, 0.7381]], "relaxed_in": "r²SCAN", "starting_structure": "a calculated one from the Alexandria database"}, "values": {"sites": {"Au1": {"Vzz_1e21_V_per_m2": 22.5, "asymmetry": 0.24, "Vzz_axis": "at 62° to its shortest bond (to Al)", "isotope": "197Au", "quadrupole_coupling_size_MHz": 297, "highest_NQR_line_MHz": 150}, "Au2": {"Vzz_1e21_V_per_m2": -11.7, "asymmetry": 0.91, "Vzz_axis": "at 85° to its shortest bond (to Al)", "isotope": "197Au", "quadrupole_coupling_size_MHz": 155, "highest_NQR_line_MHz": 87.4}, "Au3": {"Vzz_1e21_V_per_m2": 17.7, "asymmetry": 0.71, "Vzz_axis": "at 81° to its shortest bond (to Al)", "isotope": "197Au", "quadrupole_coupling_size_MHz": 235, "highest_NQR_line_MHz": 127}, "Au4": {"Vzz_1e21_V_per_m2": -12.0, "asymmetry": 0.96, "Vzz_axis": "at 42° to its shortest bond (to Al)", "isotope": "197Au", "quadrupole_coupling_size_MHz": 158, "highest_NQR_line_MHz": 90.6}, "Al": {"Vzz_1e21_V_per_m2": 1.94, "asymmetry": 0.31, "isotope": "27Al", "quadrupole_coupling_size_MHz": 6.88, "highest_NQR_line_MHz": 2.03}, "Sn": {"Vzz_1e21_V_per_m2": 6.06, "asymmetry": 0.86}}}, "ground_state": {"method": "r²SCAN", "program": "dft", "energy_above_hull_meV_per_atom": 62, "magnetic_order": "none"}, "notes_on_the_results": {"notes": ["At Au2, a coarser mesh of k-points changes the gradient by 5%.", "By Löwdin's projections in the DFT code, Au1's d orbitals hold 9.73 electrons, and dxy + dx²−y² − (dxz + dyz)/2 − dz² is −0.05, with z along the axis of Vzz; Au3's d orbitals hold 9.66 electrons, and dxy + dx²−y² − (dxz + dyz)/2 − dz² is −0.02, with z along the axis of Vzz; Au4's d orbitals hold 9.67 electrons, and dxy + dx²−y² − (dxz + dyz)/2 − dz² is +0.03, with z along the axis of Vzz. These counts move charge from anions to cations, so they compare only between sites with like neighbours, and to about 0.03 electron. A positive imbalance makes Vzz more positive, but uneven p orbitals, which aren't counted, often outweigh it.", "The gradient at Au1, Au2, Au3 and Au4 is less sure than the known error says. Those of linear gold(I) were 11 to 38% too small, and those of square-planar gold(III) up to 1.9 mm/s off, most of all where the measured one is near zero.", "At Al and Sn, a coarser mesh of k-points may change the gradient by up to a quarter, or by 0.04 × 10²¹ V/m² where it is small.", "Where the asymmetry is near 1, Vzz's sign and axis say little."]}, "run_times": {"this_property": ["r²SCAN single point with electric field gradients (11 atoms, 960 k-points): 43 s on 16 vCPUs (Intel Xeon).", "r²SCAN single point with electric field gradients on a coarser k-mesh as a check (11 atoms, 432 k-points): 78 s on 4 vCPUs (Intel Xeon).", "r²SCAN single point (11 atoms, 432 k-points): 32 s on 16 vCPUs (AMD EPYC).", "Together these used 25 vCPU-minutes."]}}